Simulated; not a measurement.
{"formula": "Zn3GaB6PO12", "space_group": "R3m", "property": "piezoelectric response", "method": {"name": "r²SCAN, from the Berry phases and stresses of strained cells, the Born charges and the vibrations at Γ, at 0 K", "program": "dft", "known_error": "In our tests of r²SCAN on three crystals like wurtzite, d₃₃ was 2 to 20% from the measured one, and a soft crystal's coefficients, or those whose electrons' and atoms' parts largely cancel, can be much further off."}, "notes": ["The coefficients are the independent ones of one domain, in Voigt's notation, with x along a and y in the plane of a and b. e is for a held strain, and d for a free crystal. Both change sign in the inverted crystal.", "The remaining notes are on the crystal's structure and ground state.", "The gap in r²SCAN is typically 20 to 30% too narrow, by our tests."], "values": {"largest_longitudinal_e_C_per_m2": 0.2, "largest_longitudinal_d_pC_per_N": 0.9, "largest_shear_d_pC_per_N": 1.5, "size_of_hydrostatic_d_pC_per_N": 0.4, "largest_longitudinal_g_mV_m_per_N": 12.2, "largest_thickness_coupling_k2_percent": 0.2, "largest_shear_thickness_coupling_k2_percent": 0.3, "largest_clamped_film_e31f_C_per_m2": 0.17, "largest_harvesting_figure_GPa": 0.4, "e_C_per_m2": {"e15": 0.09, "e22": -0.13, "e31": 0.12, "e33": -0.02}, "d_pC_per_N": {"d15": 0.9, "d22": -0.6, "d31": 0.3, "d33": -0.3}, "elastic_constants_GPa": {"C11": 331, "C12": 133, "C13": 129, "C33": 338, "C44": 96.0, "C14": 9.0}}, "structure": {"cell": {"a": 10.799, "c": 6.58}, "sites": [["Zn", "9b", 0.1115, 0.8885, 0], ["Ga", "3a", 0, 0, 0.4594], ["B", "18c", 0.0835, 0.4147, 0.2781], ["P", "3a", 0, 0, 0.1196], ["O", "9b", 0.0917, 0.9083, 0.5885], ["O", "9b", 0.1906, 0.8094, 0.1999], ["O", "18c", 0.0501, 0.3821, 0.494]], "relaxed_in": "r²SCAN", "starting_structure": "a calculated one from the Materials Project"}, "ground_state": {"method": "r²SCAN", "program": "dft", "energy_above_hull_meV_per_atom": 0, "magnetic_order": "none"}, "notes_on_the_results": {"notes": ["The longitudinal e is largest in size along (x, y, z) = (0.00, −0.91, 0.41), at +0.20 C/m². Of that, +0.28 comes from the electrons with the atoms held, and −0.08 from the atoms' shifts, to which the vibration at 835 cm⁻¹ (53% B and 46% O, by kinetic energy) gives −0.12.", "A plate's most nearly longitudinal thickness vibration has a coupling k² of up to 0.2%, with the plate's normal along (x, y, z) = (0.00, −0.91, 0.41). Along it, the static permittivity with the cell held is 7.9, and the stiffness against stretching is 340 GPa. A shear thickness vibration's k² is up to 0.3%, with the normal along a. Its motion is along (x, y, z) = (0.00, 0.77, 0.64), with an e of 0.16 C/m² in size and a stiffness at zero field of 107 GPa. The static permittivity along that normal is 7.9.", "In a film that its substrate holds in the plane, the transverse coefficient e₃₁,f, which is the charge on its faces for a stretch in the plane, is up to 0.17 C/m² in size, with the film's normal along (x, y, z) = (0.00, −1.00, 0.06). With that normal, e₃₁,f is −0.17 C/m² for a stretch along (x, y, z) = (1.00, 0.00, 0.00), against −0.06 for one across that. Of the −0.17, −0.29 comes from the electrons with the atoms held, and +0.12 from the atoms' shifts, to which the vibration at 196 cm⁻¹ (62% O, 17% Zn and 13% Ga, by kinetic energy) gives +0.25. The harvesting figure e₃₁,f²/ε is up to 0.40 GPa, with the normal along (x, y, z) = (0.00, −1.00, 0.06), where the film's relative permittivity is 8.0.", "In size, the largest longitudinal d is 0.9 pC/N, along (x, y, z) = (0.00, −0.93, 0.36). The largest voltage coefficient g of a plate with electrodes on its faces, which is d over the free crystal's permittivity, both along its normal, is 12.2 mV m/N, along (x, y, z) = (0.00, −0.93, 0.37). The largest shear coefficient of any cut is 1.5 pC/N in size, with the field along a, and the shear in a plane that contains the field. The hydrostatic coefficient, which is the polarisation that an equal pressure on all sides gives, is 0.4 pC/N in size. For a field along the polar axis, in whichever sense gives the larger result, the least of the three principal strain coefficients is −0.3 pC/N. That is no further from zero than its error of 0.8 pC/N, so its sign isn't settled."]}, "run_times": {"this_property": ["r²SCAN DFPT Γ-point phonons, permittivity and Born charges with their ground state (23 atoms, 54 k-points, further k-points of its own for the field's response): 33 s on 16 vCPUs (AMD EPYC).", "r²SCAN single point with Berry-phase polarisation, 5 runs (23 atoms, 4×4×4 k-mesh): 13 to 19 s each on 4 vCPUs (AMD EPYC), summing to 83 s.", "Together these used 14 vCPU-minutes."]}}